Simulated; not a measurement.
{"formula": "C10H11ClN2O2S", "space_group": "P-1", "property": "electric field gradients and quadrupole couplings", "method": {"name": "r²SCAN+rVV10", "program": "dft", "known_error": "In our tests on 74 crystals, 83 quadrupole couplings of various elements lay typically 10% from the measured ones, and within 25% four times in five, though small ones can be far off."}, "notes": ["The gradients are for atoms at rest. Vzz is the tensor's principal value of largest size. A coupling is the size of eQVzz/h, for the isotope's tabulated quadrupole moment Q (Stone, IAEA, INDC(NDS)-0833, 2021). A site's number counts its element's sites in the structure's order.", "Our tests had no ²H, and no ¹⁴N in a molecule. Where water or a CH₃, NH₃ or NH₄ group turns, a measured coupling is an average, and can be far smaller.", "The remaining notes are on the crystal's structure and ground state.", "In a crystal of molecules, the gap in r²SCAN+rVV10 was typically 35 to 45% narrower than by G₀W₀ in our tests."], "caution": "Some of these results are doubtful; see the notes after them.", "values": {"sites": {"C1": {"Vzz_1e21_V_per_m2": -2.22, "asymmetry": 0.98}, "C2": {"Vzz_1e21_V_per_m2": 2.15, "asymmetry": 0.84}, "C3": {"Vzz_1e21_V_per_m2": -2.95, "asymmetry": 0.18}, "C4": {"Vzz_1e21_V_per_m2": 2.75, "asymmetry": 0.29}, "C5": {"Vzz_1e21_V_per_m2": 5.31, "asymmetry": 0.07}, "C6": {"Vzz_1e21_V_per_m2": 2.33, "asymmetry": 0.19}, "C7": {"Vzz_1e21_V_per_m2": 2.59, "asymmetry": 0.2}, "C8": {"Vzz_1e21_V_per_m2": 0.74, "asymmetry": 0.3}, "C9": {"Vzz_1e21_V_per_m2": 2.56, "asymmetry": 0.2}, "C10": {"Vzz_1e21_V_per_m2": -3.47, "asymmetry": 0.85}, "H1": {"Vzz_1e21_V_per_m2": 2.89, "asymmetry": 0.22, "isotope": "2H", "quadrupole_coupling_size_MHz": 0.2, "highest_NQR_line_MHz": 0.161}, "H2": {"Vzz_1e21_V_per_m2": 2.92, "asymmetry": 0.21, "isotope": "2H", "quadrupole_coupling_size_MHz": 0.202, "highest_NQR_line_MHz": 0.162}, "H3": {"Vzz_1e21_V_per_m2": 2.91, "asymmetry": 0.07, "isotope": "2H", "quadrupole_coupling_size_MHz": 0.201, "highest_NQR_line_MHz": 0.154}, "H4": {"Vzz_1e21_V_per_m2": 2.71, "asymmetry": 0.1, "isotope": "2H", "quadrupole_coupling_size_MHz": 0.187, "highest_NQR_line_MHz": 0.145}, "H5": {"Vzz_1e21_V_per_m2": 2.82, "asymmetry": 0.03, "isotope": "2H", "quadrupole_coupling_size_MHz": 0.195, "highest_NQR_line_MHz": 0.147}, "H6": {"Vzz_1e21_V_per_m2": 2.83, "asymmetry": 0.09, "isotope": "2H", "quadrupole_coupling_size_MHz": 0.195, "highest_NQR_line_MHz": 0.151}, "H7": {"Vzz_1e21_V_per_m2": 2.92, "asymmetry": 0.06, "isotope": "2H", "quadrupole_coupling_size_MHz": 0.202, "highest_NQR_line_MHz": 0.155}, "H8": {"Vzz_1e21_V_per_m2": 2.64, "asymmetry": 0.09, "isotope": "2H", "quadrupole_coupling_size_MHz": 0.183, "highest_NQR_line_MHz": 0.141}, "H9": {"Vzz_1e21_V_per_m2": 2.81, "asymmetry": 0.04, "isotope": "2H", "quadrupole_coupling_size_MHz": 0.194, "highest_NQR_line_MHz": 0.147}, "H10": {"Vzz_1e21_V_per_m2": 2.84, "asymmetry": 0.07, "isotope": "2H", "quadrupole_coupling_size_MHz": 0.197, "highest_NQR_line_MHz": 0.151}, "H11": {"Vzz_1e21_V_per_m2": 2.8, "asymmetry": 0.03, "isotope": "2H", "quadrupole_coupling_size_MHz": 0.193, "highest_NQR_line_MHz": 0.147}, "O1": {"Vzz_1e21_V_per_m2": -12.9, "asymmetry": 0.46, "isotope": "17O", "quadrupole_coupling_size_MHz": 7.96, "highest_NQR_line_MHz": 2.3}, "O2": {"Vzz_1e21_V_per_m2": 15.6, "asymmetry": 0.5, "isotope": "17O", "quadrupole_coupling_size_MHz": 9.65, "highest_NQR_line_MHz": 2.77}, "N1": {"Vzz_1e21_V_per_m2": -7.49, "asymmetry": 0.46, "isotope": "14N", "quadrupole_coupling_size_MHz": 3.7, "highest_NQR_line_MHz": 3.2}, "N2": {"Vzz_1e21_V_per_m2": -6.58, "asymmetry": 0.54, "isotope": "14N", "quadrupole_coupling_size_MHz": 3.25, "highest_NQR_line_MHz": 2.88}, "S": {"Vzz_1e21_V_per_m2": 20.7, "asymmetry": 0.76, "isotope": "33S", "quadrupole_coupling_size_MHz": 34.8, "highest_NQR_line_MHz": 19.0}, "Cl": {"Vzz_1e21_V_per_m2": 34.6, "asymmetry": 0.14, "Vzz_axis": "towards a neighbouring C", "isotope": "35Cl", "quadrupole_coupling_size_MHz": 68.4, "highest_NQR_line_MHz": 34.3}}}, "structure": {"cell": {"a": 7.004, "b": 7.275, "c": 11.348, "alpha": 79.52, "beta": 79.02, "gamma": 80.97}, "sites": [["C", "2i", 0.076, 0.0471, 0.2764], ["C", "2i", 0.0966, 0.6313, 0.7091], ["C", "2i", 0.1989, 0.9818, 0.0657], ["C", "2i", 0.2116, 0.7859, 0.0815], ["C", "2i", 0.2766, 0.3483, 0.6564], ["C", "2i", 0.2807, 0.0802, 0.9548], ["C", "2i", 0.3125, 0.6889, 0.9893], ["C", "2i", 0.3527, 0.2628, 0.5429], ["C", "2i", 0.385, 0.9833, 0.8636], ["C", "2i", 0.4023, 0.788, 0.8823], ["H", "2i", 0.0467, 0.2263, 0.1244], ["H", "2i", 0.0599, 0.8478, 0.5687], ["H", "2i", 0.1427, 0.708, 0.1647], ["H", "2i", 0.1626, 0.2738, 0.7161], ["H", "2i", 0.2348, 0.2674, 0.4916], ["H", "2i", 0.2661, 0.2331, 0.9407], ["H", "2i", 0.3197, 0.5372, 0.0011], ["H", "2i", 0.3927, 0.3545, 0.7072], ["H", "2i", 0.4118, 0.1155, 0.5673], ["H", "2i", 0.4588, 0.0573, 0.78], ["H", "2i", 0.4704, 0.3354, 0.4856], ["O", "2i", 0.0693, 0.5627, 0.8165], ["O", "2i", 0.1918, 0.5408, 0.6193], ["N", "2i", 0.0325, 0.8138, 0.6617], ["N", "2i", 0.099, 0.0896, 0.1548], ["S", "2i", 0.1661, 0.848, 0.3587], ["Cl", "2i", 0.4605, 0.3327, 0.2311]], "relaxed_in": "r²SCAN+rVV10", "starting_structure": "a measured one from the Crystallography Open Database"}, "ground_state": {"method": "r²SCAN+rVV10", "program": "dft", "energy_above_hull_meV_per_atom": 226, "magnetic_order": "none"}, "notes_on_the_results": {"notes": ["By Löwdin's projections, Cl's p orbital along the axis of Vzz holds 1.28 electrons, and the two across it 1.94 each on average. These counts move charge from anions to cations, so they compare only between sites with like neighbours, and to about 0.03 electron. In our tests such counts followed large changes of a gradient, but not always those of about 10%.", "Where the asymmetry is near 1, Vzz's sign and axis say little.", "The remaining notes are on the crystal's structure and ground state.", "Its volume ends 8% smaller than in the measured structure from which it began. The calculation leaves out thermal and zero-point expansion."]}, "run_times": {"this_property": ["r²SCAN+rVV10 single point with electric field gradients (54 atoms, 84 k-points): 22 s on 16 vCPUs (AMD EPYC).", "r²SCAN+rVV10 single point (54 atoms, 84 k-points): 29 s on 16 vCPUs (AMD EPYC).", "Together these used 14 vCPU-minutes."]}}